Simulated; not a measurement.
{"series": "Fluorite oxides with 4 Al on cation sites and 4 F on anion sites, in a cell of 32 formula units, stress-free", "what_changes": "the host", "about": "These values are gathered from the members' own records, and the series may have further members that aren't given here. A pair of members is compared in the methods that have both. The methods disagree on it if two put it in opposite orders, each by more than any stated margin, and it's otherwise too close to tell if one is within that margin. Signs are counted likewise. A percentage is null where the mean size is within the margin. Agreement between methods doesn't show that they're right.", "quantities": [{"quantity": "the monoclinic (P2₁/c) phase's energy over the polar phase's, in meV per formula unit"}, {"quantity": "the tetragonal (P4₂/nmc) phase's energy over the polar phase's, in meV per formula unit"}, {"quantity": "the polar phase's gap, in eV", "methods_and_checks": ["DFT, from structures that the learned potential PET-MAD proposed. Each semilocal functional has its own relaxations, and any other method is a single point on those of r²SCAN+rVV10. The gap counts a defect's level. The nearest checks against measurements follow. The HSE06 gap, against a film of Hf0.5Zr0.5O2: 6% too high on 1 value (mark 10%). This met our marks."], "members": [{"member": "Hf0.5Zr0.5O2", "note": "Its own record lists a doubt. Of two searches for the stress-free polar phase, before any neutral vacancy was added, the less distorted cell was kept, which lay 17% of the way to another phase or variant. The other, at 40%, was 10 meV per formula unit lower in r²SCAN+rVV10.", "r²SCAN+rVV10": 4.53, "r²SCAN": 4.56, "PBEsol": 4.0, "LDA": 3.99, "HSE06": 5.66}, {"member": "HfO2", "note": "Its own record lists a doubt. Of two searches for the stress-free polar phase, before any neutral vacancy was added, the less distorted cell was kept, which lay 10% of the way to another phase or variant. The other, at 33%, was 12 meV per formula unit lower in r²SCAN+rVV10.", "r²SCAN+rVV10": 4.95, "r²SCAN": 5.02, "PBEsol": 4.36, "LDA": 4.29, "HSE06": 6.12}, {"member": "ZrO2", "note": "Its own record lists a doubt. The cell that is listed as the polar phase is strongly distorted, and lies 35% of the way to the tetragonal phase. Of two searches for the stress-free polar phase, before any neutral vacancy was added, the less distorted cell was kept, which lay 35% of the way to another phase or variant. The other, at 36%, was 13 meV per formula unit lower in r²SCAN+rVV10.", "r²SCAN+rVV10": 4.55, "r²SCAN": 4.58, "PBEsol": 4.04, "LDA": 4.02, "HSE06": 5.69}], "agreement": {"margin": 0.03, "all methods": {"on_each_member's_sign": {"agree": 3, "disagree": 0}, "on_each_pair's_order": {"agree": 2, "disagree": 0, "too_close_to_tell": 1}}, "r²SCAN against r²SCAN+rVV10": {"on_each_member's_sign": {"agree": 3, "disagree": 0}, "on_each_pair's_order": {"agree": 2, "disagree": 0, "too_close_to_tell": 1}, "mean_difference": 0.0433, "mean_absolute_difference_as_percent_of_the_mean_size": 0.9, "mean_absolute_difference_in_changes_between_members_as_percent_of_their_mean_size": 9.5}, "PBEsol against r²SCAN+rVV10": {"on_each_member's_sign": {"agree": 3, "disagree": 0}, "on_each_pair's_order": {"agree": 2, "disagree": 0, "too_close_to_tell": 1}, "mean_difference": -0.543, "mean_absolute_difference_as_percent_of_the_mean_size": 11.6, "mean_absolute_difference_in_changes_between_members_as_percent_of_their_mean_size": 19.0}, "LDA against r²SCAN+rVV10": {"on_each_member's_sign": {"agree": 3, "disagree": 0}, "on_each_pair's_order": {"agree": 2, "disagree": 0, "too_close_to_tell": 1}, "mean_difference": -0.577, "mean_absolute_difference_as_percent_of_the_mean_size": 12.3, "mean_absolute_difference_in_changes_between_members_as_percent_of_their_mean_size": 31.0}, "HSE06 against r²SCAN+rVV10": {"on_each_member's_sign": {"agree": 3, "disagree": 0}, "on_each_pair's_order": {"agree": 2, "disagree": 0, "too_close_to_tell": 1}, "mean_difference": 1.15, "mean_absolute_difference_as_percent_of_the_mean_size": 24.5, "mean_absolute_difference_in_changes_between_members_as_percent_of_their_mean_size": 9.5}}}, {"quantity": "the barrier to uniform reversal by the tetragonal structure, in meV per formula unit"}, {"quantity": "the barrier to uniform reversal across the cation planes, in meV per formula unit"}, {"quantity": "the barrier on the lowest free path found, in meV per formula unit"}, {"quantity": "the polarisation that reverses by the tetragonal structure, in μC/cm²", "methods_and_checks": ["DFT, from structures that the learned potential PET-MAD proposed. Each semilocal functional has its own relaxations, and any other method is a single point on those of r²SCAN+rVV10. The nearest checks against measurements follow, for r²SCAN+rVV10. The polarisation by the tetragonal route, against spontaneous ones inferred from Y-doped HfO2 films: 12% off on 3 values (mark 20%). This met our marks. That polarisation, against √3 times the remanent one of (111) HfO2 films with Ce, Y or Zr: 2.1 times as large on 5 values (mark 20%); the changes are 46% off; 2 of 2 go the right way. This missed our marks. A remanent value counts only the part of a film that is polar and switches."], "members": [{"member": "Hf0.5Zr0.5O2", "note": "Its own record lists a doubt. Of two searches for the stress-free polar phase, before any neutral vacancy was added, the less distorted cell was kept, which lay 17% of the way to another phase or variant. The other, at 40%, was 10 meV per formula unit lower in r²SCAN+rVV10.", "r²SCAN+rVV10": 36.4, "r²SCAN": 31.2, "PBEsol": 37.7, "LDA": 41.7}, {"member": "HfO2", "note": "Its own record lists a doubt. Of two searches for the stress-free polar phase, before any neutral vacancy was added, the less distorted cell was kept, which lay 10% of the way to another phase or variant. The other, at 33%, was 12 meV per formula unit lower in r²SCAN+rVV10.", "r²SCAN+rVV10": 40.1, "r²SCAN": 35.5, "PBEsol": 41.1, "LDA": 45.7}, {"member": "ZrO2", "note": "Its own record lists a doubt. The cell that is listed as the polar phase is strongly distorted, and lies 35% of the way to the tetragonal phase. Of two searches for the stress-free polar phase, before any neutral vacancy was added, the less distorted cell was kept, which lay 35% of the way to another phase or variant. The other, at 36%, was 13 meV per formula unit lower in r²SCAN+rVV10.", "r²SCAN": 24.0, "PBEsol": 29.6, "LDA": 35.7}]}, {"quantity": "the polarisation that reverses across the cation planes, in μC/cm²", "methods_and_checks": ["DFT, from structures that the learned potential PET-MAD proposed. Each semilocal functional has its own relaxations, and any other method is a single point on those of r²SCAN+rVV10. The nearest checks against measurements follow, for r²SCAN+rVV10. The polarisation by the tetragonal route, against spontaneous ones inferred from Y-doped HfO2 films: 12% off on 3 values (mark 20%). This met our marks. That polarisation, against √3 times the remanent one of (111) HfO2 films with Ce, Y or Zr: 2.1 times as large on 5 values (mark 20%); the changes are 46% off; 2 of 2 go the right way. This missed our marks. A remanent value counts only the part of a film that is polar and switches."], "members": [{"member": "Hf0.5Zr0.5O2", "note": "Its own record lists a doubt. Of two searches for the stress-free polar phase, before any neutral vacancy was added, the less distorted cell was kept, which lay 17% of the way to another phase or variant. The other, at 40%, was 10 meV per formula unit lower in r²SCAN+rVV10.", "r²SCAN+rVV10": 80.9, "r²SCAN": 83.3, "PBEsol": 79.5, "LDA": 77.8}, {"member": "HfO2", "note": "Its own record lists a doubt. Of two searches for the stress-free polar phase, before any neutral vacancy was added, the less distorted cell was kept, which lay 10% of the way to another phase or variant. The other, at 33%, was 12 meV per formula unit lower in r²SCAN+rVV10.", "r²SCAN+rVV10": 82.2, "r²SCAN": 84.3, "PBEsol": 80.8, "LDA": 79.5}, {"member": "ZrO2", "note": "No value, as the reversed state relaxed to a structure nearer to the tetragonal phase."}], "agreement": {"margin": 0.3, "all methods": {"on_each_member's_sign": {"agree": 2, "disagree": 0}, "on_each_pair's_order": {"agree": 1, "disagree": 0}}, "r²SCAN against r²SCAN+rVV10": {"on_each_member's_sign": {"agree": 2, "disagree": 0}, "on_each_pair's_order": {"agree": 1, "disagree": 0}, "mean_difference": 2.25, "mean_absolute_difference_as_percent_of_the_mean_size": 2.8, "mean_absolute_difference_in_changes_between_members_as_percent_of_their_mean_size": 23.1}, "PBEsol against r²SCAN+rVV10": {"on_each_member's_sign": {"agree": 2, "disagree": 0}, "on_each_pair's_order": {"agree": 1, "disagree": 0}, "mean_difference": -1.4, "mean_absolute_difference_as_percent_of_the_mean_size": 1.7, "mean_absolute_difference_in_changes_between_members_as_percent_of_their_mean_size": 0.0}, "LDA against r²SCAN+rVV10": {"on_each_member's_sign": {"agree": 2, "disagree": 0}, "on_each_pair's_order": {"agree": 1, "disagree": 0}, "mean_difference": -2.9, "mean_absolute_difference_as_percent_of_the_mean_size": 3.6, "mean_absolute_difference_in_changes_between_members_as_percent_of_their_mean_size": 30.8}}}]}